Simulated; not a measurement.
{"formula": "FeSi", "space_group": "P2_13", "property": "the optical frequencies, with the atoms that move in each", "method": {"name": "lattice dynamics at Γ, starting from the crystal as relaxed in optB86b-vdW", "program": "VASP 6.6.1", "run_in": "optB86b-vdW", "as_run": ["VASP calculated the vibrations at Γ from displacements in optB86b-vdW, for the relaxed crystal."], "in_general": "The harmonic frequencies at the zone centre of the primitive cell are calculated in the ground state's own method and magnetic order, for a metal or an insulator. They leave out the longitudinal shift, anharmonicity and the rest of the zone, so they can't show that a crystal is stable. Against 15 or more crystals' measurements, r²SCAN's and HSE06's highest frequency was typically 2 or 3% off, more if soft. Our DFT code gives the force constants, or VASP the forces on displaced atoms, from which our own scripts take them. The scripts impose the crystal's symmetry and the acoustic sum rule, and find the modes."}, "notes": ["VASP calculated the vibrations at Γ from displacements in optB86b-vdW, for the relaxed crystal."], "structure": {"cell": {"a": 4.433}, "sites": [["Fe", "4a", 0.1141, 0.1141, 0.1141], ["Si", "4a", 0.4095, 0.4095, 0.4095]], "relaxed_in": "optB86b-vdW", "starting_structure": "a calculated one from the Materials Project"}, "values": {"lowest_optical_vibration_at_Γ_in_cm⁻¹": 210, "highest_vibration_at_Γ_without_the_longitudinal_shift_in_cm⁻¹": 470}, "notes_on_the_results": {"notes": ["Optical vibrations at Γ in cm⁻¹, each with the element that has the largest share of its kinetic energy: 210 (×2, 57% Fe), 232 (×3, 66% Fe), 240 (98% Fe), 302 (×3, 67% Fe), 344 (×3, 51% Si), 346 (×2, 57% Si), 366 (×3, 66% Si), 406 (98% Si), 470 (×3, 82% Si). In a polar crystal these are the transverse frequencies.", "Each element's frequency in cm⁻¹, if one of its atoms moved in every primitive cell, all in step, with the other atoms held, as a root mean square over sites and directions: Fe 279 and Si 351. The root mean square of all the frequencies at Γ, with the three acoustic ones as zero, is 317 cm⁻¹."]}, "run_times": {"this_calculation": ["VASP, optB86b-vdW forces in one displaced cell for Γ phonons, 4 runs (8 atoms, 432 k-points): 2.2 to 5.4 min each on 16 vCPUs, summing to 14 min."]}}